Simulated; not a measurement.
{"formula": "Sr2FeTiO6", "space_group": "Fm-3m", "property": "optical response and colour of a metal", "method": {"name": "r²SCAN+U (U = 2.5 eV on Fe and 1.4 eV on Ti)", "program": "dft", "known_error": "In our tests on 21 metals, its reflectance near 633 nm missed the measured one by 4 percentage points in the median, but by 19 to 28 in copper, TiN and AuAl₂, and in an earlier test by 38 in VN."}, "notes": ["The spectrum is that of independent particles, without local fields or spin–orbit coupling. The free electrons' damping isn't calculated, but taken as 0.1 eV. The transitions between bands are smeared by 0.1 eV, and their lifetimes, which would smooth peaks and dips, are left out.", "A reflectance is a flat surface's at normal incidence, and the colour is that of its mirror reflection in daylight. They and ε are means over polarisations. The film is free-standing and has that mean ε, and the sunlight is AM1.5G. The sphere is far smaller than the wavelength, and a value for a range is a mean over photon energy. The dip is the lowest clear local minimum from 390 to 750 nm, and its place is only rough.", "These are the figures of the magnetic order that is given, and can change much with that order. The plasma energy and colour can be far off if the moments are false.", "The lowest plasmon is taken as the first energy at which ε₁ rises through zero with an ε₂ under 2, or under 5 if that zero is sharp. The strongest peak of energy loss can lie far higher.", "The remaining notes are on the crystal's structure and ground state.", "r²SCAN+U can choose the wrong magnetic order, or give one to a crystal that really has none."], "caution": "The crystal's structure or ground state is in some doubt; see the notes after the results.", "values": {"unscreened_plasma_energy_of_free_electrons_eV": 2.71, "lowest_plasmon_eV": 1.41, "interband_onset_eV": null, "width_of_clear_window_above_plasmon_eV": 0.0, "reflectance_percent": {"450 nm": 17, "550 nm": 10, "633 nm": 6, "650 nm": 6}, "permittivity_at_633_nm": {"ε1": 2.3, "ε2": 0.99}, "dip_in_reflectance": {"wavelength_nm": 640, "reflectance_percent": 6}, "interband_ε2": {"0.5 eV": 19, "0.75 eV": 12, "1 eV": 1.6, "1.25 eV": 1.3, "1.5 eV": 1.3, "2 eV": 0.78, "3 eV": 1.7, "5 eV": 4.9}, "colour_CIELAB": {"L*": 38, "a*": -3, "b*": -16, "C*": 17}, "sunlight_absorbed_by_an_opaque_piece_percent": 70, "daylight_through_a_10_nm_film_percent": 90, "width_of_hyperbolic_range_eV": null, "absorption_of_a_small_sphere_in_water_um2_per_um3": {"400 to 700 nm": 4.7, "700 to 1350 nm": 23}, "mean_interband_ε2_from_800_to_2500_nm": 5.9}, "structure": {"cell": {"a": 7.771}, "sites": [["Sr", "8c", 0.25, 0.25, 0.25], ["Fe", "4a", 0, 0, 0], ["Ti", "4b", 0.5, 0.5, 0.5], ["O", "24e", 0.2495, 0, 0]], "relaxed_in": "r²SCAN+U (U = 2.5 eV on Fe and 1.4 eV on Ti)", "starting_structure": "a calculated one from the Materials Project"}, "ground_state": {"method": "r²SCAN+U", "program": "dft", "energy_above_hull_meV_per_atom": 36, "magnetic_order": "antiferromagnetic"}, "notes_on_the_results": {"notes": ["With the transitions between bands, the lowest plasmon lies at 1.41 eV, where the mean ε₁ rises through zero and ε₂, with the free electrons' part, is 1.5.", "Up to 8 eV, the mean ε₂ of the transitions between bands has local peaks of 19 at 0.5 eV, 5.8 at 3.5 eV and 3.0 at 6.6 eV. It is already over 1 at 0.3 eV, the lowest energy that is looked at, so no onset is given. But it falls under 1 higher up. Counting only energies below 5 eV, it stays there longest from 1.93 eV, and that stretch ends at 2.66 eV. It is over 1 at the plasmon, so no clear window, in which it would stay under 1, opens there.", "Between 0.5 and 5 eV, a small sphere of it in water absorbs with its most prominent peak at 1.14 eV, where its cross-section for each volume is 76 μm² per μm³ and ε is −3.4 + 1.6i. The sphere's plasmon needs ε₁ near −3.5 and a small ε₂.", "The order of its spins splits polarisations that the structure makes alike, so its contrast between polarisations and any hyperbolic range may owe something to that order, and aren't given as values.", "The remaining notes are on the crystal's structure and ground state.", "Another structure of this formula, one from the Materials Project in space group P4/mmm, lies 26 meV per atom below the crystal.", "The Fe ions lie on a symmetry axis and, by a rough count from the net moment, may have their d level partly filled, and no run started from a Jahn–Teller distortion that alternates from ion to ion. So r²SCAN+U could have missed a gap that needs such a distortion, or an order of the orbitals or charges.", "The crystal comes out as a metal with its U, which suits insulators: a U favours moments, and an order of charges or orbitals that would open a gap can be missed."]}, "run_times": {"this_property": ["r²SCAN+U single point with independent-particle optics (20 atoms, 512 k-points, 201 bands, k·p interpolation between the k-points, spin-polarised): 4.6 min on 16 vCPUs (Intel Xeon)."]}}